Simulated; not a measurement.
{"formula": "KCeAgTe3", "space_group": "P2_1/m", "property": "magnetic ground state among collinear orders", "method": {"name": "r²SCAN+rVV10", "program": "dft", "known_error": "On compounds of Ce, Yb and the actinides in our tests, it told rightly whether a magnet has a net moment or is an antiferromagnet in 29 of 41, and gave moments to 30 of 43 that have no magnetic order. Its competing phases and elements may have used any of our builds. Put on one zero, their energies agreed within 0.13 meV per atom in nine of ten, but about one magnetic run in fifty ended in another state."}, "notes": ["The values leave out spin–orbit coupling.", "r²SCAN leaves the 4f electron of trivalent Ce at the Fermi level, which can make an insulator a metal. A partly filled 4f shell has several states in r²SCAN, and a calculation can end in one that is up to 0.1 eV per atom above the lowest.", "The ground state's two gaps alone don't show whether spin–orbit coupling has inverted the bands.", "r²SCAN+rVV10 puts Cu's and Ag's filled d levels too high, so such a compound's gap is typically 0.6 to 1.1 eV too narrow, and can close."], "caution": "Some of these results are doubtful; see the notes after them.", "structure": {"cell": {"a": 8.559, "b": 4.49, "c": 11.023, "beta": 108.02}, "sites": [["K", "2e", 0.2628, 0.25, 0.3086], ["Ag", "2e", 0.0782, 0.25, 0.5925], ["Ce", "2e", 0.6947, 0.25, 0.1605], ["Te", "2e", 0.0645, 0.25, 0.8445], ["Te", "2e", 0.566, 0.25, 0.8635], ["Te", "2e", 0.7336, 0.25, 0.4431]], "relaxed_in": "r²SCAN+rVV10", "starting_structure": "a calculated one from the Alexandria database"}, "values": {"magnetic_order": "none", "kind_of_order_is_decided_in_this_method": true, "net_moment_μB_per_formula_unit": 0.0}, "ground_state": {"method": "r²SCAN+rVV10", "program": "dft", "energy_above_hull_meV_per_atom": 52}, "notes_on_the_results": {"notes": ["No lower state came from starting with parallel or opposed spins.", "Its Ce comes out tetravalent, with no moment, which is doubtful in a compound without N, O, F or Cl: in our tests Ce was trivalent in all 30 such compounds that had a gap and a measured structure, though most of their formulas ask for that. So the real crystal, if it exists, may have moments on Ce, and then a narrower gap or none, whatever the method's usual error."]}}